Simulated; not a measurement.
{"formula": "MgNiF6", "space_group": "R-3", "property": "Seebeck coefficient against doping and temperature", "of": {"carriers": "holes"}, "method": {"name": "Boltzmann equation at a constant relaxation time, on r²SCAN+U's bands with spin–orbit coupling", "program": "The DFT code and BoltzTraP2 26.3.1", "known_error": "In our only tests with gaps over 1 eV in r²SCAN, on three oxides and TiCoSb, whose gaps reach 2.2 eV, it fell short of all 14 measured coefficients, typically by a third."}, "notes": ["BoltzTraP2 interpolated the bands from 105 k-points that symmetry leaves distinct, and misses further points near the edges by about 1 meV.", "Each mass is that of one parabolic band with as many holes and the same conductivity or Seebeck coefficient.", "The values without an axis are for grains of all orientations side by side.", "While one sign of carrier conducts, the coefficient depends on how the relaxation time changes with energy, and not on its length. The second set of values has scattering in proportion to the density of states, which in doped crystals missed measurements by more, nearly always falling short, and sometimes had the wrong sign.", "Doping only moves the Fermi level in the static crystal's bands, which is crude at 10²¹ per cm³. Phonon drag and polarons are left out, and whether the crystal can be so doped or so heated isn't calculated.", "The remaining notes are on the crystal's structure and ground state.", "In a compound of low-spin Fe, Co or Ni without moments, the gap in r²SCAN+U can be too wide as well as too narrow."], "caution": "Some of these results are doubtful; see the notes after them.", "values": {"net_doping_per_cm3": [1e+18, 1e+19, 1e+20, 1e+21], "seebeck_coefficient_microvolt_per_K": {"300 K": [851, 653, 454, 255], "600 K": [899, 700, 502, 303], "900 K": [929, 731, 532, 334]}, "seebeck_coefficient_with_scattering_by_density_of_states_microvolt_per_K": {"300 K": [837, 639, 441, 245], "600 K": [891, 693, 494, 296], "900 K": [920, 722, 524, 325]}, "seebeck_coefficient_by_axis_microvolt_per_K": {"a": {"300 K": [855, 656, 458, 259], "600 K": [898, 700, 501, 302], "900 K": [927, 728, 530, 331]}, "c": {"300 K": [844, 646, 447, 248], "600 K": [900, 702, 503, 305], "900 K": [933, 735, 536, 338]}}, "conductivity_over_relaxation_time_1e18_per_ohm_m_s": {"300 K": [0.0037, 0.037, 0.36, 3.6], "600 K": [0.0027, 0.027, 0.27, 2.6], "900 K": [0.0021, 0.021, 0.21, 2.0]}, "conductivity_over_relaxation_time_by_axis_1e18_per_ohm_m_s": {"a": {"300 K": [0.0036, 0.036, 0.36, 3.5], "600 K": [0.0026, 0.026, 0.26, 2.6], "900 K": [0.002, 0.02, 0.2, 2.0]}, "c": {"300 K": [0.0038, 0.038, 0.38, 3.7], "600 K": [0.0027, 0.027, 0.27, 2.6], "900 K": [0.0022, 0.022, 0.21, 2.1]}}, "fermi_level_below_the_valence_band_top_eV": {"300 K": [-0.21, -0.15, -0.09, -0.02], "600 K": [-0.45, -0.34, -0.22, -0.09], "900 K": [-0.72, -0.54, -0.36, -0.18]}, "conductivity_mass_in_electron_masses": {"300 K": [7.7, 7.7, 7.7, 7.9], "600 K": [11, 11, 11, 11], "900 K": [14, 14, 14, 14]}, "seebeck_mass_in_electron_masses": {"300 K": [16, 16, 16, 15], "600 K": [12, 12, 12, 11], "900 K": [9.7, 9.7, 9.7, 9.6]}, "highest_power_factor_over_relaxation_time_1e10_W_per_m_K2_s": {"300 K": 23, "600 K": 24, "900 K": 23}, "doping_at_that_power_factor_per_cm3": {"300 K": 1e+21, "600 K": 1e+21, "900 K": 1e+21}, "seebeck_coefficient_at_that_power_factor_microvolt_per_K": {"300 K": 255, "600 K": 303, "900 K": 334}, "gap_of_these_bands_eV": 2.48}, "structure": {"cell": {"a": 4.831, "c": 13.021}, "sites": [["Mg", "3a", 0, 0, 0], ["Ni", "3b", 0, 0, 0.5], ["F", "18f", 0.0193, 0.3086, 0.5789]], "relaxed_in": "r²SCAN+U (U = 2.4 eV on Ni)", "starting_structure": "a calculated one from the Materials Project"}, "ground_state": {"method": "r²SCAN+U", "program": "dft", "energy_above_hull_meV_per_atom": 0, "magnetic_order": "none"}, "notes_on_the_results": {"notes": ["The holes are so heavy that they may hop rather than move in bands, which the calculation assumes.", "The bands have a gap of 2.48 eV, against a gap of 2.48 eV without spin–orbit coupling.", "Within 0.3 eV of their top, the valence bands have maxima at the zone-boundary point k = (0, 0.5, 1) (3 valleys), at a point near k = (0.55, −0.48, 0.25) (6 valleys, 0.11 eV lower), at the zone-boundary point k = (0, 0, 1.5) (one valley, 0.16 eV lower) and at a point near k = (0.2, 0.32, 0.38) (6 valleys, 0.24 eV lower). Here k is in the reciprocal axes of the conventional cell. Valleys with a barrier of under 15 meV between them count as one.", "The highest power factor is sought among the dopings of 10¹⁷ to 10²¹ per cm³ that give the coefficient the carriers' own sign, and leave the Fermi level within 0.5 eV of the gap. At 300, 600 and 900 K it is still rising at one of those limits."]}, "run_times": {"this_property": ["r²SCAN+U+SOC single point with band energies, 2 runs (8 atoms, 100 k-points): 6 s (bands at 59 k-points) and 7 s (bands at 78 k-points) on 16 vCPUs (AMD EPYC).", "BoltzTraP2, band interpolation and Boltzmann transport (8 atoms, 13 bands, 105 irreducible k-points): 8 s on 4 vCPUs (AMD EPYC).", "BoltzTraP2, band interpolation and search for valleys (8 atoms, 13 bands, 105 irreducible k-points): 3 s on 4 vCPUs (AMD EPYC).", "Together these used 4.2 vCPU-minutes."]}}